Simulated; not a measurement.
{"formula": "BaBAsO5", "space_group": "P3_121", "property": "band gap under pressure", "method": {"name": "r²SCAN, from cells of slightly less and more volume with the shape and atoms relaxed, at 0 K", "program": "dft", "known_error": "In our tests of r²SCAN on nine mostly stiff crystals without moments, the gap's dE/d ln V was on average 1.0 eV from the measured one and its dE/dP 7 meV per GPa, though a soft crystal's error per GPa can be many times that."}, "notes": ["The remaining notes are on the crystal's structure and ground state.", "The gap in r²SCAN is typically 20 to 30% too narrow, by our tests."], "structure": {"cell": {"a": 7.32, "c": 7.122}, "sites": [["Ba", "3a", 0.3905, 0, "1/3"], ["B", "3a", 0.9037, 0, "1/3"], ["As", "3b", 0.3951, 0, "5/6"], ["O", "3b", 0.9715, 0, "5/6"], ["O", "6c", 0.1438, 0.3225, 0.023], ["O", "6c", 0.1508, 0.5845, 0.3151]], "relaxed_in": "r²SCAN", "starting_structure": "a measured one from the Crystallography Open Database"}, "values": {"gap_slope_with_pressure_meV_per_GPa": 35.5, "gap_slope_with_log_volume_eV": -2.94, "least_direct_gap_slope_with_log_volume_eV": -2.94, "hydrostatic_bulk_modulus_GPa": 82.8}, "ground_state": {"method": "r²SCAN", "program": "dft", "energy_above_hull_meV_per_atom": 0, "band_gap_eV": 4.58, "magnetic_order": "none"}, "notes_on_the_results": {"notes": ["With 2% less and more volume (steps of 0.02 in ln V), and the shape and atoms relaxed, the pressure changes by +1.75 and −1.56 GPa, which is a bulk modulus of 82.8 GPa. Each 1% of volume changes a by 0.39% and c by 0.23%.", "The r²SCAN gap changes by +61 meV when squeezed and by −57 meV when stretched, so dE/d ln V is −2.94 eV and dE/dP is 35.5 meV per GPa.", "The gap stays direct, so the least direct gap has nearly the same slope.", "The remaining notes are on the crystal's structure and ground state.", "The crystal's relaxation began in space group P3_1 with 24 atoms in the primitive cell, and ended within 0.03 Å of the higher symmetry of space group P3_121."]}, "run_times": {"this_property": ["r²SCAN relaxation in a fixed cell, 5 runs (24 atoms, 150 k-points): from 13 s (1 step) to 96 s (5 steps) on 16 vCPUs (AMD EPYC), summing to 4.6 min.", "r²SCAN single point with band energies, 2 runs (24 atoms, 4×4×4 k-mesh, bands at 14 k-points): 7 to 8 s each on 16 vCPUs (AMD EPYC).", "r²SCAN single point with band energies (24 atoms, 36 k-points, bands at 14 k-points): 30 s on 4 vCPUs (AMD EPYC).", "Together these used 80 vCPU-minutes."]}}